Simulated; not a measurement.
{"formula": "Ba3WO6", "space_group": "P-1", "property": "orbital make-up of the electronic states", "method": {"name": "r²SCAN, with Löwdin's projections of the states", "program": "our DFT code", "known_error": "In our tests on 61 crystals, our DFT code and VASP agreed within 0.05 eV on a centre and 1 point on a share nine times in ten, but another choice of orbitals often changes a share by 10 to 60% of itself, and typically moves a centre by 0.1 eV, or by 0.3 for an early metal's d and 0.7 for a metal's p."}, "notes": ["Our DFT code projects the states on free atoms' orbitals, made orthogonal by Löwdin's method, and our own script averages over energy, so counts and shares are approximate.", "A shell's centre is the mean energy of the middle 80% of its filled states, over all its element's atoms, and its marks are the means around their 10% and 90% points. Its count includes its share of the bonds, so a formally empty shell has one too.", "What a shell has below the lowest energy that is counted, as in the 2s bands of N, O and F, is left out, so its count can be short.", "Energies are from the valence-band top, and states are counted down to −12 eV, or −17 for Ba 5p. A shell may have gaps between its marks, so its centre is a mean and needn't be a level. Weight in a distant band can pull a mark far out, and the centre too.", "The shares of the highest filled and the lowest empty state are means over any states that are degenerate with them. Those within 0.3 eV can differ, since a flatter band nearby can outweigh that state.", "The rest of the states lies in shells that aren't named, such as most elements' outer s, or in no orbital, as between the atoms. Most metals' empty p shells aren't projected on, so their neighbours' counts and shares take in part of that weight.", "The empty d shell of Ba is projected on for the shares, and not for the counts.", "The d shell of Ba is wide enough to take in part of the neighbours' states, so its weight in the filled states can be too high.", "These states are calculated without spin–orbit coupling, which would split Ba 5p and W 5d.", "The remaining notes are on the crystal's structure and ground state.", "In a wide-gap oxide of Ti, V, Nb, Ta, Mo or W, the gap in r²SCAN is typically 0 to 15% below the measured edge of absorption, by our tests."], "values": {"filled_shells": {"Ba 5p": {"electrons_per_atom": 5.9, "centre_eV": -10.76, "lower_mark_eV": -11.2, "upper_mark_eV": -9.5}, "W 5d": {"electrons_per_atom": 3.1, "centre_eV": -3.72, "lower_mark_eV": -4.2, "upper_mark_eV": -3.4}, "O 2p": {"electrons_per_atom": 5.2, "centre_eV": -1.74, "lower_mark_eV": -3.9, "upper_mark_eV": -0.3}}, "shares_within_0.3_eV_of_the_valence_band_top_percent": {"O 2p": 93, "Ba 5d": 3, "the rest": 3}, "shares_within_0.3_eV_of_the_conduction_band_bottom_percent": {"W 5d": 54, "Ba 5d": 28, "O 2p": 13, "the rest": 5}, "shares_of_the_highest_filled_state_percent": {"O 2p": 94, "Ba 5d": 2, "the rest": 3}, "shares_of_the_lowest_empty_state_percent": {"W 5d": 53, "Ba 5d": 33, "O 2p": 9, "the rest": 5}}, "structure": {"cell": {"a": 6.063, "b": 6.54, "c": 8.786, "alpha": 93.57, "beta": 90.07, "gamma": 90.28}, "sites": [["Ba", "2i", 0.2461, 0.2056, 0.2422], ["Ba", "2i", 0.2461, 0.7226, 0.4989], ["Ba", "2i", 0.2488, 0.6782, 0.0348], ["W", "2i", 0.2541, 0.2776, 0.7358], ["O", "2i", 0.0042, 0.4679, 0.7291], ["O", "2i", 0.069, 0.0519, 0.6858], ["O", "2i", 0.1975, 0.2668, 0.9531], ["O", "2i", 0.3074, 0.3223, 0.5255], ["O", "2i", 0.4427, 0.5228, 0.7912], ["O", "2i", 0.4832, 0.8803, 0.2571]], "relaxed_in": "r²SCAN", "starting_structure": "a calculated one from the Materials Project"}, "ground_state": {"method": "r²SCAN", "program": "our DFT code", "energy_above_hull_meV_per_atom": 37, "magnetic_order": "none"}, "notes_on_the_results": {"notes": ["The highest energy at which Ba 5p holds most of the states is −10.13 eV, and the next band begins 5.85 eV above that.", "The remaining notes are on the crystal's structure and ground state.", "The crystal's relaxation began in space group P1 with 20 atoms in the primitive cell, and ended within 0.03 Å of the higher symmetry of space group P-1.", "The crystal lies 37 meV per atom above another structure of this formula, one built by analogy with a form of Sr₃WO₆, in space group P1."]}, "run_times": {"this_property": ["Our DFT code, r²SCAN single point with density of states, 2 runs (20 atoms, 48 k-points, 567-point k-mesh for the density of states): 77 to 98 s each on 16 vCPUs (AMD EPYC).", "Of these, the runs added for the analysis of the shells (methods run: r²SCAN) used 21 vCPU-minutes.", "Of these, the runs added for the analysis of the band edges (methods run: r²SCAN) used 26 vCPU-minutes.", "A calculation may also rest on runs that weren't added for it."]}}